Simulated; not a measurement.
{"formula": "LiGaV4O8", "space_group": "I-4", "property": "phonon spectrum", "method": {"name": "harmonic phonons by finite displacements in r²SCAN+U", "program": "The DFT code for the forces and phonopy 4.13 for the interpolation, with our own scripts for the force constants and sums", "known_error": "In our tests of r²SCAN on magnetic insulators, mostly with a U, the highest optical frequency at Γ, without any longitudinal shift, was typically 1% from the measured one and at worst 35% (17 crystals), and the entropy, which lacks the spins' part, up to 22% too low (4)."}, "notes": ["The force constants are from frozen waves at 6 distinct wavevectors, on a superlattice that is at least 11 Å across.", "Its magnetic state has less symmetry than its space group, as has any distortion that comes with it, which can split modes, and where it makes two kinds of one named point, the softer is listed.", "The LO–TO splitting is from Born charges and ε∞ found by perturbation theory with PBEsol+U, on the crystal as relaxed in PBEsol+U, with a U of 2.4 eV on V, so the longitudinal modes and the highest frequency are less sure than the rest.", "The sums over the modes are given whether or not the crystal survives to each temperature, and leave out anharmonicity, thermal expansion and the spins' part.", "An instability between the calculated wavevectors could be missed, as could a weak one to a uniform strain.", "The Debye temperature is that of a Debye spectrum with the same mean frequency, and can lie far from the usual one, which rests on the sound waves.", "The dispersion's lines are in the reciprocal axes of the conventional cell, and run from Γ up to the wave that doubles the primitive cell. A point with * is interpolated, which is least sure for the lowest branches, and can make a real mode imaginary. At ζ = 0 the longitudinal modes have their shift for that direction. The moments make some equivalent directions unlike. Each line is only one of those, and its indices don't say which.", "Wavevectors q are in the reciprocal axes of the conventional cell.", "The remaining notes are on the crystal's structure and ground state.", "In our tests on oxides, the gap in r²SCAN with a U missed measured ones by 0.5 eV on average, and was about as often too wide as too narrow.", "r²SCAN+U can choose the wrong magnetic order, or give one to a crystal that really has none.", "With a U, an order of the d orbitals can distort a crystal far more than it really does."], "caution": "Some of these results are doubtful; see the notes after them.", "structure": {"cell": {"a": 5.921, "c": 8.261}, "sites": [["Li", "2a", 0, 0, 0], ["Ga", "2c", 0, 0.5, 0.25], ["V", "8g", 0.0002, 0.2564, 0.6296], ["O", "8g", 0.0054, 0.2408, 0.3806], ["O", "8g", 0.009, 0.7306, 0.8646]], "relaxed_in": "r²SCAN+U (U = 1 eV on V)", "starting_structure": "a guess, made by putting other elements into another crystal's structure, and relaxing or resizing it with learned potentials"}, "values": {"has_imaginary_modes": false, "highest_frequency_cm-1": 704, "optical_frequencies_at_gamma_cm-1": [176, 178, 194, 198, 200, 204, 258, 274, 290, 290, 300, 369, 372, 372, 383, 403, 410, 421, 423, 426, 438, 439, 442, 444, 450, 456, 483, 485, 519, 528, 528, 570, 594, 607, 608, 614, 615, 625, 688], "frequencies_at_zone_boundary_cm-1": {"q = (1/2, 0, 1/2)": [111, 115, 145, 151, 177, 193, 209, 221, 224, 236, 254, 277, 315, 321, 344, 378, 381, 386, 408, 412, 415, 419, 421, 428, 432, 439, 452, 458, 483, 489, 523, 534, 543, 552, 572, 591, 592, 597, 603, 632, 666, 702], "q = (1/2, 1/2, 0)": [126, 129, 153, 158, 178, 214, 221, 239, 243, 243, 266, 271, 277, 308, 321, 374, 377, 395, 396, 400, 416, 423, 423, 431, 437, 444, 458, 458, 460, 470, 544, 552, 554, 559, 568, 581, 597, 598, 605, 630, 669, 676], "q = (0, 0, 1)": [130, 131, 157, 158, 178, 230, 232, 233, 241, 253, 266, 271, 274, 311, 331, 384, 390, 404, 409, 414, 415, 416, 421, 423, 437, 451, 456, 462, 468, 468, 544, 548, 552, 561, 573, 579, 598, 601, 606, 627, 646, 671]}, "dispersion_cm-1": {"(ζ, 0, 0)": {"ζ = 0": [0, 0, 0, 176, 179, 194, 198, 200, 209, 258, 273, 290, 294, 300, 369, 372, 373, 383, 403, 410, 421, 423, 427, 438, 442, 443, 444, 452, 483, 485, 508, 528, 528, 559, 570, 594, 607, 608, 615, 625, 680, 688], "ζ = 1/2*": [106, 118, 156, 170, 181, 189, 202, 213, 222, 240, 251, 284, 305, 327, 345, 376, 378, 391, 403, 411, 413, 416, 424, 432, 437, 442, 453, 460, 473, 480, 525, 538, 550, 552, 575, 589, 590, 600, 603, 636, 656, 692], "ζ = 1": [130, 131, 157, 158, 178, 230, 232, 233, 241, 253, 266, 271, 274, 311, 331, 384, 390, 404, 409, 414, 415, 416, 421, 423, 437, 451, 456, 462, 468, 468, 544, 548, 552, 561, 573, 579, 598, 601, 606, 627, 646, 671]}, "(ζ, ζ, 0)": {"ζ = 0": [0, 0, 0, 176, 179, 194, 198, 201, 208, 258, 273, 290, 291, 302, 369, 372, 372, 383, 403, 410, 421, 423, 426, 438, 440, 444, 444, 456, 483, 485, 509, 524, 528, 559, 570, 594, 608, 608, 615, 625, 680, 688], "ζ = 1/4*": [78, 83, 144, 170, 179, 183, 197, 210, 226, 251, 262, 280, 288, 316, 357, 374, 375, 382, 400, 413, 418, 420, 426, 430, 436, 442, 454, 459, 471, 476, 526, 534, 540, 560, 567, 589, 602, 607, 609, 629, 669, 690], "ζ = 1/2": [126, 129, 153, 158, 178, 214, 221, 239, 243, 243, 266, 271, 277, 308, 321, 374, 377, 395, 396, 400, 416, 423, 423, 431, 437, 444, 458, 458, 460, 470, 544, 552, 554, 559, 568, 581, 597, 598, 605, 630, 669, 676]}, "(0, 0, ζ)": {"ζ = 0": [0, 0, 0, 176, 178, 194, 198, 200, 204, 258, 278, 290, 291, 300, 369, 372, 372, 383, 403, 412, 421, 425, 437, 439, 442, 444, 450, 456, 480, 485, 517, 519, 528, 540, 571, 594, 607, 614, 615, 625, 686, 688], "ζ = 1/2*": [81, 82, 142, 170, 173, 185, 211, 213, 221, 245, 275, 282, 287, 316, 361, 376, 382, 386, 408, 412, 417, 419, 430, 434, 441, 443, 457, 466, 470, 476, 529, 529, 540, 543, 583, 587, 604, 608, 610, 622, 665, 693], "ζ = 1": [130, 131, 157, 158, 178, 230, 232, 233, 241, 253, 266, 271, 274, 311, 331, 384, 390, 404, 409, 414, 415, 416, 421, 423, 437, 451, 456, 462, 468, 468, 544, 548, 552, 561, 573, 579, 598, 601, 606, 627, 646, 671]}}, "density_of_states": {"bin_width_cm-1": 40, "percent_of_modes": [0, 1, 2, 5, 7, 8, 5, 6, 3, 8, 16, 12, 1, 9, 9, 6, 3, 2]}, "mean_frequency_cm-1": 400, "mean_frequency_by_element_cm-1": {"Li": 424, "Ga": 242, "V": 293, "O": 470}, "debye_temperature_of_the_mean_frequency_K": 767, "widest_gap_cm-1": 19, "branch_groups": [{"branches": 30, "range_cm-1": [0, 489], "kinetic_energy_percent": {"O": 46, "V": 36}}, {"branches": 12, "range_cm-1": [508, 704], "kinetic_energy_percent": {"O": 85, "V": 11}}], "zero_point_energy_meV_per_atom": 74.4, "vibrational_free_energy_meV_per_atom": {"50 K": 74, "100 K": 74, "200 K": 68, "298 K": 56, "600 K": -16, "1000 K": -165}, "vibrational_entropy_J_per_K_mol_atoms": {"50 K": 0.4, "100 K": 2.4, "200 K": 8.7, "298 K": 15.0, "600 K": 29.6, "1000 K": 41.7}, "isochoric_heat_capacity_J_per_K_mol_atoms": {"50 K": 1.2, "100 K": 5.2, "200 K": 13.4, "298 K": 18.2, "600 K": 22.9, "1000 K": 24.2}, "isochoric_specific_heat_at_298_K_J_per_g_K": 0.622, "mean_on_site_force_constant_N_per_m": {"Li": 76, "Ga": 306, "V": 315, "O": 225}, "rms_displacement_along_one_axis_at_298_K_Å": {"Li": 0.096, "Ga": 0.062, "V": 0.062, "O": 0.069}, "rms_displacement_along_one_axis_at_0_K_Å": {"Li": 0.078, "Ga": 0.036, "V": 0.038, "O": 0.051}, "rms_displacement_by_axis_at_298_K_Å": {"Li": {"c": 0.095, "perpendicular to c": 0.096}, "Ga": {"c": 0.061, "perpendicular to c": 0.062}, "V": {"c": 0.062, "perpendicular to c": 0.062}, "O": {"c": 0.069, "perpendicular to c": 0.07}}}, "ground_state": {"method": "r²SCAN+U", "program": "dft", "energy_above_hull_meV_per_atom": 3, "magnetic_order": "antiferromagnetic"}, "notes_on_the_results": {"notes": ["The optical frequencies at Γ are without the shift of the longitudinal modes, which takes none above the highest.", "The zone's boundary is listed only where a wave doubles the cell. The softest mode there has 56% of its kinetic energy on V, 29% on O and 14% on Ga.", "The forces are those of its calculated antiferromagnetic order at 0 K.", "Its d or f orbitals are ordered, and how its modes split depends on which of their states the search found.", "The remaining notes are on the crystal's structure and ground state.", "The crystal's relaxation began in space group F-43m with 14 atoms in the primitive cell, and didn't keep that symmetry."]}, "run_times": {"this_property": ["r²SCAN+U single point, 193 runs (spin-polarised): from 19 s (28 atoms, 96 k-points) to 4.9 min (56 atoms, 48 k-points) on 16 vCPUs, summing to 3.4 h.", "PBEsol+U single point, 2 runs (28 atoms, 36 k-points, spin-polarised): 28 to 30 s each on 4 vCPUs (Intel Xeon).", "PBEsol+U search for the lowest filling of the orbitals (28 atoms, 8 k-points, spin-polarised, light settings): 2.7 min on 4 vCPUs (Intel Xeon).", "PBEsol+U relaxation, 2 runs (28 atoms, spin-polarised): 15 s (36 k-points, 8 steps) and 54 s (150 k-points, 2 steps) on 16 vCPUs.", "PBEsol+U single point with band energies, 3 runs (28 atoms, 150 k-points, spin-polarised): from 26 s (bands at 30 k-points) to 77 s (bands at 99 k-points) on 16 vCPUs, summing to 2.5 min.", "PBEsol+U DFPT permittivity and Born charges with their ground state (28 atoms, 90 k-points, further k-points of its own for the field's response, spin-polarised): 4.0 min on 16 vCPUs (AMD EPYC).", "phonopy, phonon spectrum and thermal properties from given force constants (14 atoms): 9 s on 4 vCPUs (AMD EPYC).", "phonopy, phonon density of states from given force constants (14 atoms): 5 s on 4 vCPUs (AMD EPYC).", "phonopy, phonon dispersion from given force constants (14 atoms): 1 s on 4 vCPUs (AMD EPYC).", "Together these used 56 vCPU-hours."]}}